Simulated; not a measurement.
{"formula": "C7H6N4Zn", "space_group": "C2/c", "property": "spin–orbit splittings at the band edges", "method": {"name": "r²SCAN with spin–orbit coupling", "program": "dft", "known_error": "In our tests on 11 semiconductors with no atom heavier than tellurium, r²SCAN's split-off energies were typically 5% under the measured ones (in Carrier and Wei, arXiv:cond-mat/0403409), while its gaps are usually too narrow, and its spin splittings have had only one test against measurement (Sakano et al., arXiv:1205.3005)."}, "notes": ["The bands, and so the gap, were made self-consistent with spin–orbit coupling, with no atom moved.", "The crystal has an inversion, which with time reversal keeps every level twofold, so no band's spins are split.", "Coordinates of k are in the reciprocal axes of the conventional cell.", "The remaining notes are on the crystal's structure and ground state.", "The gap in r²SCAN+rVV10 is typically 20 to 30% too narrow, by our tests."], "values": {"r²SCAN_gap_without_the_coupling_eV": 4.39, "r²SCAN_gap_with_the_coupling_eV": 4.39, "valence_top_at": "near k = (0.53, 0.08, −0.61)", "conduction_bottom_at": "zone-boundary point k = (0, 1, 0)", "valence_spin_splitting_meV": 0, "valence_spin_splitting_coefficient_α_eV_Å": 0, "conduction_spin_splitting_meV": 0, "conduction_spin_splitting_coefficient_α_eV_Å": 0}, "structure": {"cell": {"a": 9.575, "b": 14.187, "c": 7.054, "beta": 118.6}, "sites": [["Zn", "4e", 0, 0.0217, 0.25], ["C", "4e", 0, 0.7179, 0.25], ["C", "8f", 0.1469, 0.3407, 0.8223], ["C", "8f", 0.2166, 0.4009, 0.9999], ["C", "8f", 0.2445, 0.3495, 0.7278], ["N", "8f", 0.1353, 0.0904, 0.1579], ["N", "8f", 0.1538, 0.0582, 0.9901], ["H", "8f", 0.0128, 0.2358, 0.8813], ["H", "8f", 0.1804, 0.4171, 0.12], ["H", "8f", 0.2337, 0.317, 0.5827]], "relaxed_in": "r²SCAN+rVV10", "starting_structure": "a measured one from the Crystallography Open Database"}, "ground_state": {"method": "r²SCAN+rVV10", "program": "dft", "energy_above_hull_meV_per_atom": 208, "magnetic_order": "none"}, "notes_on_the_results": {"notes": ["Without the coupling, neither edge is a threefold level that lies clear of the other bands, so no split-off energy is given."]}, "run_times": {"this_property": ["r²SCAN single point (36 atoms, 24 k-points): 14 s on 4 vCPUs (AMD EPYC).", "r²SCAN single point (36 atoms, 96 k-points): 9 s on 16 vCPUs (AMD EPYC).", "r²SCAN single point with band energies, 2 runs (36 atoms, 24 k-points): 8 s (bands at 28 k-points) and 24 s (bands at 66 k-points) on 16 vCPUs.", "r²SCAN+SOC single point with band energies (36 atoms, 24 k-points, with a search for the band edges over many further k-points): 23 s on 16 vCPUs (AMD EPYC).", "Together these used 18 vCPU-minutes."]}}